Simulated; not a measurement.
{"formula": "MnPd12Ag3", "space_group": "P4/mmm", "property": "plasma frequency and Fermi velocity", "method": {"name": "r²SCAN", "program": "The DFT code and BoltzTraP2 26.3.1", "known_error": "In our tests on 28 metals, its plasma frequencies missed the measured ones by 13% in the median and were mostly too high, most of all in the magnets Fe and FeSn, at 1.7 and 2.6 times the measured."}, "notes": ["The sums over the Fermi surface are at 300 K, without spin–orbit coupling. The plasma frequency is Drude's, unscreened. All electrons are taken to have one mean free path λ, which isn't calculated. Correlations that make electrons heavier are left out.", "These are the figures of the magnetic order that is given, and can change much with that order.", "The remaining notes are on the crystal's structure and ground state.", "r²SCAN can give a metal moments that are too large, or that the real one lacks, and can choose the wrong order."], "caution": "Some of these results are doubtful; see the notes after them.", "values": {"plasma_frequency_eV": 5.44, "rms_fermi_velocity_1e5_m_per_s": 4.32, "resistivity_times_mean_free_path_1e-16_ohm_m2": 9.32, "lowest_plasma_frequency_eV": 5.3, "highest_plasma_frequency_eV": 5.51, "resistivity_times_mean_free_path_along_best_axis_1e-16_ohm_m2": 9.16, "resistivity_times_mean_free_path_along_worst_axis_1e-16_ohm_m2": 9.65, "spin_polarisation_of_current_percent": 27}, "structure": {"cell": {"a": 3.941, "c": 15.759}, "sites": [["Mn", "1a", 0, 0, 0], ["Pd", "1c", 0.5, 0.5, 0], ["Pd", "1d", 0.5, 0.5, 0.5], ["Pd", "2h", 0.5, 0.5, 0.2475], ["Pd", "4i", 0, 0.5, 0.121], ["Pd", "4i", 0, 0.5, 0.3741], ["Ag", "1b", 0, 0, 0.5], ["Ag", "2g", 0, 0, 0.2481]], "relaxed_in": "r²SCAN", "starting_structure": "a calculated one from the Alexandria database"}, "ground_state": {"method": "r²SCAN", "program": "dft", "energy_above_hull_meV_per_atom": 12, "magnetic_order": "ferromagnetic", "kind_of_order_is_decided_in_this_method": false}, "notes_on_the_results": {"notes": ["The plasma frequency is 5.51 eV in the ab plane and 5.30 along c, with a root mean square of 5.44.", "The resistivity times λ is 9.16 × 10⁻¹⁶ Ω m² in the ab plane and 9.65 along c, with a harmonic mean of 9.32.", "The mean plasma frequency is 4.33 eV for the majority spin and 3.29 eV for the minority spin, which add in squares. In these sums the two spins have 0.34 and 0.59 states per eV and atom, with root-mean-square velocities of 5.70 and 3.28 × 10⁵ m/s. With one relaxation time, the current's spin polarisation is 27%, in favour of the majority spin.", "A check of the slopes at some points suggests that the interpolation makes the plasma frequency about 5% too low.", "The remaining notes are on the crystal's structure and ground state.", "The magnetic order is undecided, since the lowest states are too close to rank with confidence."]}, "run_times": {"this_property": ["r²SCAN single point with band energies, 79 runs (16 atoms, 1,152 k-points, spin-polarised): from 49 s (bands at 44 k-points) to 4.5 min (bands at 250 k-points) on 16 vCPUs, summing to 3.2 h.", "BoltzTraP2, band interpolation and Boltzmann transport, 5 runs (16 atoms, 25 bands): from 14 s (44 irreducible k-points) to 29 s (1,377 irreducible k-points) on 4 vCPUs (AMD EPYC), summing to 1.8 min.", "BoltzTraP2, band interpolation and Boltzmann transport, 2 runs (16 atoms, 26 bands): 2.4 min (3,750 irreducible k-points) and 8.7 min (10,008 irreducible k-points) on 32 vCPUs (AMD EPYC).", "Together these used 57 vCPU-hours."]}}